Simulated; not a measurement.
{"formula": "MnNi", "space_group": "Pm-3m", "property": "dilute substitutional solute", "of": {"solute": "La"}, "method": {"name": "r²SCAN supercell, relaxed in a fixed cell and corrected for its strain", "program": "dft", "known_error": "In pure non-magnetic metals, plain r²SCAN missed 22 measured heats of solution by 0.13 eV on average and up to 0.5, 32 changes of volume by 0.6 Å³ and up to 3.8, with transition metals' the worst, and 18 bindings with a vacancy by 0.07 eV and up to 0.2, and all three heats at saturation were 0.3 to 0.7 eV too high; no compound was checked; no magnet was checked in this functional."}, "notes": ["One atom of La took the place of one of Mn or Ni in a ferromagnetic supercell of 64 atoms that repeats every 10.1 Å, and the atoms were relaxed in the fixed cell. Each of two unlike sites was calculated.", "The remaining notes are on the crystal's structure and ground state.", "r²SCAN can give a metal moments that are too large, or that the real one lacks, and can choose the wrong order.", "r²SCAN's large moments on Mn made several metals' volumes over 5% too large in our tests."], "caution": "Some of these results are doubtful; see the notes after them.", "values": {"replaces": "Mn", "heat_of_solution_from_its_element_eV": 2.22, "chemical_potential_of_the_replaced_atom_for_that_heat_from_its_element_eV": -0.47, "heat_of_solution_at_saturation_eV": 2.63, "change_of_volume_Å3_per_solute_atom": 17.2}, "structure": {"cell": {"a": 2.921}, "sites": [["Mn", "1a", 0, 0, 0], ["Ni", "1b", 0.5, 0.5, 0.5]], "relaxed_in": "r²SCAN", "starting_structure": "a calculated one from the Materials Project"}, "ground_state": {"method": "r²SCAN", "program": "dft", "energy_above_hull_meV_per_atom": 0, "magnetic_order": "ferromagnetic"}, "notes_on_the_results": {"notes": ["Its heat of solution on Mn is 2.22 eV, counted from double hcp La (space group P6_3/mmc). That is for the growth of the host that favours the solute most, with a chemical potential, counted from the element at 0 K, of −0.47 eV for Mn, in equilibrium with solid MnNi₃ from the Materials Project. The heat would be 3.87 eV on Ni, in the growth that favours each. So those differences needn't be site preferences. The La prefers the site of Mn to that of Ni by 2.11 eV where the host is grown poorest in Mn, and the site of Mn to that of Ni by 1.19 eV where it is poorest in Ni. At saturation the heat on Mn is 2.63 eV, with chemical potentials, counted from the elements at 0 K, of −0.10 eV for La and −0.16 eV for Mn, in equilibrium with solid LaNi from the Materials Project. The higher the heat at saturation, the less dissolves.", "With the La on Mn, relaxing moves the nearest atoms: 8 Ni by 0.14 Å outwards; 6 Mn by 0.08 Å outwards. The La stays on the site, and as nearest neighbours has 8 Ni at 2.67 Å and 6 Mn at 3.00 Å. By the cell's stress and the host's bulk modulus, each atom of La would swell the crystal by 17.2 Å³, or 138% of a mean atom's volume. For the fixed cell's strain, 0.11 eV has been taken off its energy there. For a large misfit, larger cells changed the heats by up to 0.2 eV in our three tests, and may change them by more. The La has next to no moment. It changes the crystal's net moment by −5.90 μB.", "On Ni the La would change the volume by +17.8 Å³, and has 8 Mn at 2.56 to 2.82 Å and 6 Ni at 2.65 to 3.29 Å.", "No site between the atoms was calculated. Each cell was relaxed again after the La had been pushed 0.3 Å off its place, so that no symmetry could hold it. That lowered the cell's energy by 0.09 eV for the lone La on Ni, and the results above are for that form. A lower form may still have been missed. Zero-point motion and the entropy of vibrations are left out."]}, "run_times": {"this_property": ["Choice of a supercell: 3 s on 16 vCPUs (AMD EPYC).", "r²SCAN single point (2 atoms, 6,912 k-points, spin-polarised): 10 s on 4 vCPUs (AMD EPYC).", "r²SCAN single point, 2 runs (2 atoms, 6,912 k-points, spin-polarised): 9 s each on 4 vCPUs (AMD EPYC).", "r²SCAN single point, 2 runs (64 atoms, 6×6×6 k-mesh, spin-polarised): 1.9 to 2.1 min each on 16 vCPUs (AMD EPYC).", "r²SCAN single point (64 atoms, 6×6×6 k-mesh, spin-polarised): 20 min on 32 vCPUs (Intel Xeon).", "r²SCAN relaxation in a fixed cell, 7 runs (64 atoms, 3×3×3 k-mesh, spin-polarised): from 37 s (4 steps) to 6.7 min (8 steps) on 16 vCPUs (AMD EPYC), summing to 16 min.", "Together these used 16 vCPU-hours.", "Its runs, timed or not, include those on the perfect crystal, but not any shared ones behind its elements' energies and its competing phases."]}}